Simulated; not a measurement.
{"formula": "Pd2TiTe3", "space_group": "P2_1/m", "property": "orbital make-up of the electronic states", "method": {"name": "r²SCAN+rVV10, with Löwdin's projections of the states", "program": "our DFT code", "known_error": "In our tests on 61 crystals, our DFT code and VASP agreed within 0.05 eV on a centre and 1 point on a share nine times in ten, but another choice of orbitals often changes a share by 10 to 60% of itself, and typically moves a centre by 0.1 eV, or by 0.3 for an early metal's d and 0.7 for a metal's p."}, "notes": ["Our DFT code projects the states on free atoms' orbitals, made orthogonal by Löwdin's method, and our own script averages over energy, so counts and shares are approximate.", "A shell's centre is the mean energy of the middle 80% of its filled states, over all its element's atoms, and its marks are the means around their 10% and 90% points. Its count includes its share of the bonds, so a formally empty shell has one too.", "Energies are from the Fermi level, and states are counted down to −12 eV, or −17 for Ti 3d, Te 5s and Te 5p. A shell may have gaps between its marks, so its centre is a mean and needn't be a level. Weight in a distant band can pull a mark far out, and the centre too.", "Densities of states are of both spins, and are converged to about 5%, except beside narrow peaks and in dips. Those at the Fermi level are averaged over about 0.1 eV, so beside a steep edge they take in its tail.", "The rest of the states lies in shells that aren't named, such as most elements' outer s, or in no orbital, as between the atoms. Most metals' empty p shells aren't projected on, so their neighbours' counts and shares take in part of that weight.", "These states are calculated without spin–orbit coupling, which would split Te 5p."], "structure": {"cell": {"a": 7.431, "b": 3.873, "c": 11.336, "beta": 116.13}, "sites": [["Pd", "2e", 0.0197, 0.25, 0.4145], ["Pd", "2e", 0.1342, 0.25, 0.0691], ["Ti", "2e", 0.9908, 0.25, 0.794], ["Te", "2e", 0.2439, 0.25, 0.6801], ["Te", "2e", 0.3038, 0.25, 0.3307], ["Te", "2e", 0.7262, 0.25, 0.0273]], "relaxed_in": "r²SCAN+rVV10", "starting_structure": "a calculated one from the Alexandria database"}, "values": {"filled_shells": {"Pd 4d": {"electrons_per_atom": 9.3, "centre_eV": -3.17, "lower_mark_eV": -4.9, "upper_mark_eV": -1.1}, "Ti 3d": {"electrons_per_atom": 2.8, "centre_eV": -1.78, "lower_mark_eV": -5.3, "upper_mark_eV": -0.3}, "Te 5s": {"electrons_per_atom": 1.8, "centre_eV": -11.35, "lower_mark_eV": -12.2, "upper_mark_eV": -6.6}, "Te 5p": {"electrons_per_atom": 4.2, "centre_eV": -2.99, "lower_mark_eV": -5.2, "upper_mark_eV": -0.6}}, "states_at_the_fermi_level_per_eV_per_atom": 0.69, "mean_states_per_eV_per_atom_in_ranges_from_the_fermi_level": {"−1.5 to 0 eV": 0.87, "−0.3 to 0 eV": 0.74, "0 to 0.3 eV": 0.55, "0 to 1.5 eV": 0.42}, "shares_at_the_fermi_level_percent": {"Te 5p": 49, "Pd 4d": 28, "Ti 3d": 19, "Te 5s": 1, "the rest": 4}, "states_at_the_fermi_level_per_eV_per_atom_of_its_element": {"Pd 4d": 0.57, "Ti 3d": 0.77, "Te 5s": 0.01, "Te 5p": 0.66}}, "ground_state": {"method": "r²SCAN+rVV10", "program": "our DFT code", "energy_above_hull_meV_per_atom": 55, "magnetic_order": "none"}, "notes_on_the_results": {"notes": ["Within 1.5 eV of the Fermi level the density of states, per eV and atom and averaged over about 0.1 eV, is highest (1.40) at the upper end of that range. Within 1.5 eV of the Fermi level it is lowest (0.18) at +0.95 eV."]}, "run_times": {"this_property": ["Our DFT code, r²SCAN+rVV10 single point with density of states (12 atoms, 180 k-points, 1,071-point k-mesh for the density of states): 53 s on 16 vCPUs (AMD EPYC)."]}}